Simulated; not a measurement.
{"formula": "CuZnSb2", "space_group": "P-3m1", "property": "plasma frequency and Fermi velocity", "method": {"name": "r²SCAN", "program": "The DFT code and BoltzTraP2 26.3.1", "known_error": "In our tests on 28 metals, its plasma frequencies missed the measured ones by 13% in the median and were mostly too high, most of all in the magnets Fe and FeSn, at 1.7 and 2.6 times the measured."}, "notes": ["BoltzTraP2 interpolated the bands from 724 irreducible k-points. The sums over the Fermi surface are at 300 K, without spin–orbit coupling. The plasma frequency is Drude's, unscreened. All electrons are taken to have one mean free path λ, which isn't calculated. Correlations that make electrons heavier are left out."], "values": {"plasma_frequency_eV": 7.91, "rms_fermi_velocity_1e5_m_per_s": 10.9, "resistivity_times_mean_free_path_1e-16_ohm_m2": 9.13, "lowest_plasma_frequency_eV": 7.64, "highest_plasma_frequency_eV": 8.42, "resistivity_times_mean_free_path_along_best_axis_1e-16_ohm_m2": 8.29, "resistivity_times_mean_free_path_along_worst_axis_1e-16_ohm_m2": 9.62}, "structure": {"cell": {"a": 4.294, "c": 5.189}, "sites": [["Cu", "1a", 0, 0, 0], ["Zn", "1b", 0, 0, 0.5], ["Sb", "2d", "1/3", "2/3", 0.2319]], "relaxed_in": "r²SCAN", "starting_structure": "a calculated one from the Alexandria database"}, "ground_state": {"method": "r²SCAN", "program": "dft", "energy_above_hull_meV_per_atom": 139, "magnetic_order": "none"}, "notes_on_the_results": {"notes": ["The plasma frequency is 7.64 eV in the ab plane and 8.42 along c, with a root mean square of 7.91. On their own k-mesh, these sums have 0.42 states per eV and atom at the Fermi level.", "The resistivity times λ is 9.62 × 10⁻¹⁶ Ω m² in the ab plane and 8.29 along c, with a harmonic mean of 9.13."]}, "run_times": {"this_property": ["r²SCAN single point with band energies, 4 runs (4 atoms, 486 k-points): from 12 s (bands at 101 k-points) to 16 s (bands at 320 k-points) on 4 vCPUs, summing to 55 s.", "r²SCAN single point with band energies (4 atoms, 486 k-points, bands at 724 k-points): 6 s on 16 vCPUs (AMD EPYC).", "BoltzTraP2, band interpolation and Boltzmann transport, 3 runs (4 atoms, 5 bands): from 10 s (101 irreducible k-points) to 12 s (724 irreducible k-points) on 4 vCPUs (AMD EPYC), summing to 33 s.", "Together these used 7.5 vCPU-minutes."]}}